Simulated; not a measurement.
{"formula": "K2MnSi4O10", "space_group": "P-1", "property": "relaxed structure and formation energy", "method": {"name": "r²SCAN+U (U = 1.7 eV on Mn)", "program": "dft", "known_error": "On oxides and halides with a U in our tests, it missed measured formation enthalpies by 0.03 eV per atom and volumes by 1% on average. Its competing phases and elements may have used any of our builds. Put on one zero, their energies agreed within 0.13 meV per atom in nine of ten, but about one magnetic run in fifty ended in another state."}, "notes": ["A learned potential took the relaxation's first steps, and DFT finished it. No distortion of lower symmetry was looked for, except any that an order of spins or orbitals brings, so the crystal may be unstable against one.", "The hull is built from a list of measured and predicted phases of these elements, in the same method. Most of those were relaxed by a learned potential and then loosely by DFT, which in a few left the potential's cell as it was.", "The energies of the metals with a U, and of O₂, F₂ and Cl₂, each have a shift that is fitted to measured formation enthalpies.", "A label such as K1 counts that element's sites, in the structure's order.", "The formation energy is relative to bcc K, Mn's fitted energy, diamond Si and O₂'s fitted energy.", "Our list of phases has no other structure of this formula, so none was compared.", "In our tests on oxides of divalent Mn or Ni, the gap in r²SCAN with a U was mostly too narrow, by up to 1.8 eV.", "r²SCAN+U can choose the wrong magnetic order, or give one to a crystal that really has none."], "caution": "Some of these results are doubtful; see the notes after them.", "values": {"formation_energy_eV_per_atom": -2.874, "energy_above_hull_meV_per_atom": 0, "band_gap_eV": 3.14, "gap_is_direct": true, "least_direct_gap_eV": 3.14, "density_g_per_cm3": 2.72, "volume_Å3_per_atom": 14.58, "magnetic_order": "ferromagnetic", "kind_of_order_is_decided_in_this_method": false, "net_moment_μB_per_formula_unit": 5.0, "dimensions_of_bonding": 3, "is_polar": false, "nearest_neighbours_Å": {"Si–O": 1.57, "Mn–O": 2.05, "K–O": 2.6}, "neighbours": {"K1": "9 O at 2.78 to 3.48 Å and 3 Si (2 at 3.50 and 1 at 3.52 Å) [1 more O at 3.67 Å]", "K2": "8 O at 2.60 to 3.36 Å and 1 Si at 3.36 Å [1 more O at 3.97 Å]", "Mn": "5 O at 2.05 to 2.35 Å", "Si1, Si2, Si3 and Si4": "4 O at 1.57 to 1.65 Å [SiO₄ tetrahedron, angles 104 to 114°]", "O1, O3, O5 and O6": "2 Si at 1.64 to 1.65 Å (132 to 148° apart) and 2 K (1 at 2.78 to 2.99 and 1 at 3.14 to 3.48 Å)", "O2": "1 Si at 1.59 Å, 2 Mn at 2.13 and 2.35 Å and 1 K at 2.70 Å", "O4, O8 and O9": "1 Si at 1.57 to 1.58 Å, 1 Mn at 2.05 to 2.17 Å (Si–O–Mn 123 to 138°) and 2 K (1 at 2.60 to 2.63 and 1 at 2.96 to 3.28 Å)", "O7 and O10": "2 Si at 1.63 to 1.64 Å (133 to 150° apart) and 1 K at 2.87 to 3.08 Å"}, "shortest_distances_of_other_pairs_Å": {"Si–Si": 3.01, "Mn–Si": 3.27, "Mn–Mn": 3.44, "K–Mn": 3.54}, "lowest_mixture_of_other_formulas": [{"formula": "K2Mn2Si3O9", "space_group": "Pc", "share_of_atoms": 0.471, "formation_energy_eV_per_atom": -2.718, "structure_is_from": "OQMD"}, {"formula": "K2Si4O9", "space_group": "P6_3/m", "share_of_atoms": 0.294, "formation_energy_eV_per_atom": -2.951, "structure_is_from": "the Materials Project"}, {"formula": "K2Si7O15", "space_group": "Cc", "share_of_atoms": 0.235, "formation_energy_eV_per_atom": -3.016, "structure_is_by_analogy": true}], "energy_above_that_mixture_meV_per_atom": -17}, "structure": {"cell": {"a": 7.121, "b": 8.225, "c": 10.097, "alpha": 104.54, "beta": 101.35, "gamma": 113.29}, "sites": [["K", "2i", 0.1726, 0.3109, 0.499], ["K", "2i", 0.2306, 0.7331, 0.917], ["Mn", "2i", 0.2486, 0.1981, 0.0909], ["Si", "2i", 0.1132, 0.8775, 0.2393], ["Si", "2i", 0.2755, 0.6019, 0.2941], ["Si", "2i", 0.311, 0.1277, 0.7591], ["Si", "2i", 0.424, 0.8108, 0.6316], ["O", "2i", 0.0781, 0.1247, 0.6919], ["O", "2i", 0.0834, 0.9199, 0.0936], ["O", "2i", 0.1144, 0.6728, 0.2133], ["O", "2i", 0.1742, 0.3788, 0.2247], ["O", "2i", 0.2775, 0.9185, 0.6642], ["O", "2i", 0.2903, 0.659, 0.4647], ["O", "2i", 0.3409, 0.0384, 0.3685], ["O", "2i", 0.3788, 0.169, 0.9269], ["O", "2i", 0.4502, 0.7051, 0.739], ["O", "2i", 0.4816, 0.2844, 0.7115]], "relaxed_in": "r²SCAN+U (U = 1.7 eV on Mn)", "before_relaxation": {"source": "a guess, made by putting other elements into another crystal's structure, and relaxing or resizing it with learned potentials", "space_group": "P-1", "cell": {"a": 7.097, "b": 8.297, "c": 10.07, "alpha": 105.08, "beta": 100.58, "gamma": 113.2}, "sites": [["K", "2i", 0.1724, 0.3151, 0.4994], ["K", "2i", 0.2258, 0.7216, 0.9176], ["Mn", "2i", 0.2491, 0.1995, 0.0947], ["Si", "2i", 0.1178, 0.8821, 0.2385], ["Si", "2i", 0.2782, 0.6066, 0.2933], ["Si", "2i", 0.3099, 0.1274, 0.7619], ["Si", "2i", 0.4225, 0.8091, 0.6318], ["O", "2i", 0.0763, 0.1209, 0.6931], ["O", "2i", 0.0906, 0.9236, 0.0928], ["O", "2i", 0.1222, 0.6803, 0.2111], ["O", "2i", 0.1751, 0.3852, 0.2231], ["O", "2i", 0.2796, 0.9178, 0.672], ["O", "2i", 0.2861, 0.6635, 0.4634], ["O", "2i", 0.3423, 0.0428, 0.3696], ["O", "2i", 0.3799, 0.1767, 0.9312], ["O", "2i", 0.449, 0.7004, 0.7359], ["O", "2i", 0.4772, 0.2791, 0.7099]]}}, "notes_on_the_results": {"notes": ["The lowest orders that were compared lie within 1 meV per magnetic atom of each other, so in this method the crystal would order only below about 10 K, if at all, unless other pairs of spins couple more strongly.", "Through its 5 O, Mn shares an edge with 1 Mn, and corners with 5 Si. Through its 4 O, Si1 shares corners with 2 Mn and 3 Si (Si–O–Si 132 to 135°). Through their 4 O, Si2 to Si4 each share corners with 1 Mn and 3 Si (Si–O–Si 132 to 150°). That count leaves out K.", "The relaxed crystal is itself among the listed phases, one built by analogy with a form of K₂CaSi₄O₁₀.", "The magnetic order is undecided, since the lowest states are too close to rank with confidence.", "The gap depends on the order: in r²SCAN+U and on the same k-points, another state, with opposed spins and no net moment, has a gap that is 0.16 eV wider.", "Occupations of the d shells' natural orbitals, out of 1 for each spin, with U = 1.7 eV on Mn: Mn, majority 1.00 × 3, 0.99, 0.98 and minority 0.09, 0.06, 0.05, 0.03, 0.02.", "The band gap is direct, at Γ. Both edges of the gap belong to the majority spin."]}, "run_times": {"relaxation_and_ground_state": ["The learned potential PET-OMat, first guess at the structure, which DFT may not use (34 atoms): 15 s on 4 vCPUs (Intel Xeon).", "r²SCAN+U single point, 25 runs (spin-polarised): from 6 s (34 atoms, 18 k-points, light settings) to 63 s (34 atoms, 96 k-points) on 16 vCPUs, summing to 6.3 min.", "r²SCAN+U relaxation (34 atoms, 24 k-points, spin-polarised, 8 steps): 67 s on 16 vCPUs (Intel Xeon).", "r²SCAN+U single point with band energies, 2 runs (34 atoms, 96 k-points, spin-polarised): 94 s (bands at 93 k-points) and 1.7 min (bands at 7 k-points) on 16 vCPUs (Intel Xeon).", "Together these used 2.9 vCPU-hours."]}}